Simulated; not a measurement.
{"series": "Hf0.5Zr0.5O2 with n Mg on cation sites and n anion vacancies, in a cell of 32 formula units, as a (111) film at -2% strain", "what_changes": "the number n", "about": "These values are gathered from the members' own records, and the series may have further members that aren't given here. A pair of members is compared in the methods that have both. The methods disagree on it if two put it in opposite orders, each by more than any stated margin, and it's otherwise too close to tell if one is within that margin. Signs are counted likewise. A percentage is null where the mean size is within the margin. Agreement between methods doesn't show that they're right.", "quantities": [{"quantity": "the monoclinic (P2₁/c) phase's energy over that of the polar phase in the film's named orientation, in meV per formula unit"}, {"quantity": "the tetragonal (P4₂/nmc) phase's energy over that of the polar phase in the film's named orientation, in meV per formula unit"}, {"quantity": "the best-oriented polar phase's energy over that of the polar phase in the film's named orientation, in meV per formula unit"}, {"quantity": "the polar phase's gap, in eV", "methods_and_checks": ["DFT, from structures that the learned potential PET-MAD proposed. Each semilocal functional has its own relaxations, and any other method is a single point on those of r²SCAN+rVV10. A film is a bulk cell, strained from its own composition's stress-free polar phase. The gap counts a defect's level. The nearest checks against measurements follow. The HSE06 gap, against a film of Hf0.5Zr0.5O2: 6% too high on 1 value (mark 10%). This met our marks."], "agreement": {"margin": 0.03, "all methods": {"on_each_pair's_order": {"agree": 3, "disagree": 0}}, "r²SCAN against r²SCAN+rVV10": {"on_each_pair's_order": {"agree": 3, "disagree": 0}, "mean_difference": 0.0333, "mean_absolute_difference_as_percent_of_the_mean_size": 1.1}, "PBEsol against r²SCAN+rVV10": {"on_each_pair's_order": {"agree": 3, "disagree": 0}, "mean_difference": -0.487, "mean_absolute_difference_as_percent_of_the_mean_size": 11.2}, "LDA against r²SCAN+rVV10": {"on_each_pair's_order": {"agree": 3, "disagree": 0}, "mean_difference": -0.49}, "HSE06 against r²SCAN+rVV10": {"on_each_pair's_order": {"agree": 3, "disagree": 0}, "mean_difference": 1.14, "mean_absolute_difference_as_percent_of_the_mean_size": 26.3}}}, {"quantity": "the barrier to uniform reversal by the tetragonal structure, in meV per formula unit"}, {"quantity": "the barrier to uniform reversal across the cation planes, in meV per formula unit"}, {"quantity": "the barrier on the lowest free path found, in meV per formula unit"}, {"quantity": "the polarisation that reverses by the tetragonal structure, in μC/cm²", "methods_and_checks": ["DFT, from structures that the learned potential PET-MAD proposed. Each semilocal functional has its own relaxations, and any other method is a single point on those of r²SCAN+rVV10. A film is a bulk cell, strained from its own composition's stress-free polar phase. The nearest checks against measurements follow, for r²SCAN+rVV10. The polarisation by the tetragonal route, against spontaneous ones inferred from Y-doped HfO2 films: 12% off on 3 values (mark 20%). This met our marks. That polarisation, against √3 times the remanent one of (111) HfO2 films with Ce, Y or Zr: 2.1 times as large on 5 values (mark 20%); the changes are 46% off; 2 of 2 go the right way. This missed our marks. A remanent value counts only the part of a film that is polar and switches."], "agreement": {"margin": 0.3, "all methods": {"on_each_pair's_order": {"agree": 3, "disagree": 0}}, "r²SCAN against r²SCAN+rVV10": {"on_each_pair's_order": {"agree": 3, "disagree": 0}, "mean_difference": -1.33, "mean_absolute_difference_as_percent_of_the_mean_size": 2.6}, "PBEsol against r²SCAN+rVV10": {"on_each_pair's_order": {"agree": 3, "disagree": 0}, "mean_difference": 0.6, "mean_absolute_difference_as_percent_of_the_mean_size": 1.2}, "LDA against r²SCAN+rVV10": {"on_each_pair's_order": {"agree": 3, "disagree": 0}, "mean_difference": 2.0, "mean_absolute_difference_as_percent_of_the_mean_size": 3.9}}}, {"quantity": "the polarisation that reverses across the cation planes, in μC/cm²", "methods_and_checks": ["DFT, from structures that the learned potential PET-MAD proposed. Each semilocal functional has its own relaxations, and any other method is a single point on those of r²SCAN+rVV10. A film is a bulk cell, strained from its own composition's stress-free polar phase. The nearest checks against measurements follow, for r²SCAN+rVV10. The polarisation by the tetragonal route, against spontaneous ones inferred from Y-doped HfO2 films: 12% off on 3 values (mark 20%). This met our marks. That polarisation, against √3 times the remanent one of (111) HfO2 films with Ce, Y or Zr: 2.1 times as large on 5 values (mark 20%); the changes are 46% off; 2 of 2 go the right way. This missed our marks. A remanent value counts only the part of a film that is polar and switches."], "agreement": {"margin": 0.3, "all methods": {"on_each_pair's_order": {"agree": 2, "disagree": 0, "too_close_to_tell": 1}}, "r²SCAN against r²SCAN+rVV10": {"on_each_pair's_order": {"agree": 2, "disagree": 0, "too_close_to_tell": 1}, "mean_difference": 0.933, "mean_absolute_difference_as_percent_of_the_mean_size": 1.4}, "PBEsol against r²SCAN+rVV10": {"on_each_pair's_order": {"agree": 2, "disagree": 0, "too_close_to_tell": 1}, "mean_difference": -0.267, "mean_absolute_difference_as_percent_of_the_mean_size": 0.4}, "LDA against r²SCAN+rVV10": {"on_each_pair's_order": {"agree": 2, "disagree": 0, "too_close_to_tell": 1}, "mean_difference": -0.0333, "mean_absolute_difference_as_percent_of_the_mean_size": 0.5}}}]}